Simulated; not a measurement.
{"formula": "AuSb", "space_group": "Fm-3m", "property": "orbital make-up of the electronic states", "method": {"name": "r²SCAN, with Löwdin's projections of the states", "program": "our DFT code", "known_error": "In our tests on 61 crystals, our DFT code and VASP agreed within 0.05 eV on a centre and 1 point on a share nine times in ten, but another choice of orbitals often changes a share by 10 to 60% of itself, and typically moves a centre by 0.1 eV, or by 0.3 for an early metal's d and 0.7 for a metal's p."}, "notes": ["Our DFT code projects the states on free atoms' orbitals, made orthogonal by Löwdin's method, and our own script averages over energy, so counts and shares are approximate.", "A shell's centre is the mean energy of the middle 80% of its filled states, over all its element's atoms, and its marks are the means around their 10% and 90% points. Its count includes its share of the bonds, so a formally empty shell has one too.", "Energies are from the Fermi level, and states are counted down to −12 eV, or −17 for Sb 5s and Sb 5p. A shell may have gaps between its marks, so its centre is a mean and needn't be a level. Weight in a distant band can pull a mark far out, and the centre too.", "Densities of states are of both spins, and are converged to about 5%, except beside narrow peaks and in dips. Those at the Fermi level are averaged over about 0.1 eV, so beside a steep edge they take in its tail.", "The rest of the states lies in shells that aren't named, such as most elements' outer s, or in no orbital, as between the atoms. Most metals' empty p shells aren't projected on, so their neighbours' counts and shares take in part of that weight.", "These states are calculated without spin–orbit coupling, which would split Au 5d and Sb 5p."], "values": {"filled_shells": {"Au 5d": {"electrons_per_atom": 9.6, "centre_eV": -4.88, "lower_mark_eV": -5.9, "upper_mark_eV": -3.5}, "Sb 5s": {"electrons_per_atom": 1.9, "centre_eV": -9.31, "lower_mark_eV": -11.1, "upper_mark_eV": -2.7}, "Sb 5p": {"electrons_per_atom": 3.4, "centre_eV": -3.48, "lower_mark_eV": -6.4, "upper_mark_eV": -0.5}}, "states_at_the_fermi_level_per_eV_per_atom": 0.47, "mean_states_per_eV_per_atom_in_ranges_from_the_fermi_level": {"−1.5 to 0 eV": 0.47, "−0.3 to 0 eV": 0.47, "0 to 0.3 eV": 0.47, "0 to 1.5 eV": 0.45}, "shares_at_the_fermi_level_percent": {"Sb 5p": 71, "Au 5d": 14, "Sb 5s": 4, "the rest": 12}, "states_at_the_fermi_level_per_eV_per_atom_of_its_element": {"Au 5d": 0.13, "Sb 5s": 0.034, "Sb 5p": 0.66}}, "structure": {"cell": {"a": 5.7}, "sites": [["Au", "4a", 0, 0, 0], ["Sb", "4b", 0.5, 0.5, 0.5]], "relaxed_in": "r²SCAN", "starting_structure": "a calculated one from the Alexandria database"}, "ground_state": {"method": "r²SCAN", "program": "our DFT code", "energy_above_hull_meV_per_atom": 27, "magnetic_order": "none"}, "notes_on_the_results": {"notes": ["Within 1.5 eV of the Fermi level the density of states, per eV and atom and averaged over about 0.1 eV, is highest (0.49) at +0.70 eV. Within 1.5 eV of the Fermi level it is lowest (0.40) at the upper end of that range.", "The remaining notes are on the crystal's structure and ground state.", "The crystal's relaxation began in space group P2_1/m with 4 atoms in the primitive cell, and ended within 0.03 Å of the higher symmetry of space group Fm-3m."]}, "run_times": {"this_property": ["Our DFT code, r²SCAN single point with density of states (2 atoms, 11×11×11 k-mesh, 20×20×20 k-mesh for the density of states): 6 s on 4 vCPUs (AMD EPYC)."]}}